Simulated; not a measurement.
{"formula": "Ba2MgWO6", "space_group": "Fm-3m", "property": "point defect", "of": {"defect": "Co on Mg's site"}, "method": {"name": "r²SCAN supercell at one k-point, searched from several starting structures in PBEsol, relaxed in VASP, given its energies by single points in our DFT code, corrected for its size, and set against HSE06's band edges", "program": "VASP 6.6.1 for the supercells' structures, with our DFT code for their energies, our DFT code for the band edges and the permittivity, and pydefect 0.10.1 for the correction", "known_error": "Twenty-nine levels of Ti to Cu, nearly all in tetrahedral semiconductors, were 0.2 eV from measured ones on average, but both in gaps of over 3.5 eV were 0.8 too high; formation energies were 0.5 eV off for Schottky and Frenkel pairs, nearly all in halides, and a like calculation of neutral oxygen vacancies was 0.8 eV off. All those tests but the oxygen vacancies' had VASP's energies for the supercells, and not our DFT code's. The cells weren't relaxed again in our DFT code, which would usually change the energies only slightly. A capture's relaxation and emission peak are more sensitive to that."}, "notes": ["The remaining notes are on the crystal's structure and ground state.", "In a wide-gap oxide of Ti, V, Nb, Ta, Mo or W, the gap in r²SCAN is typically 0 to 15% below the measured edge of absorption, by our tests."], "caution": "Some of these results are doubtful; see the notes after them.", "structure": {"cell": {"a": 8.113}, "sites": [["Ba", "8c", 0.25, 0.25, 0.25], ["Mg", "4a", 0, 0, 0], ["W", "4b", 0.5, 0.5, 0.5], ["O", "24e", 0.262, 0, 0]], "relaxed_in": "r²SCAN", "starting_structure": "a measured one from the Crystallography Open Database"}, "values": {"host_band_gap_eV": 4.32, "stable_charges": [3, 2, 1, 0, -1], "further_charges_may_be_stable": true, "transition_levels": [{"charges": "+3/+2", "above_valence_band_eV": null, "below_conduction_band_eV": null}, {"charges": "+2/+1", "above_valence_band_eV": null, "below_conduction_band_eV": null}, {"charges": "+1/0", "above_valence_band_eV": 1.93, "below_conduction_band_eV": 2.39}, {"charges": "0/-1", "above_valence_band_eV": 3.56, "below_conduction_band_eV": 0.76}], "formation_energy_with_fermi_level_at_valence_band_top_eV": {"+3": null, "+2": null, "+1": -1.92, "0": 0.01, "-1": 3.57}, "formation_energy_with_fermi_level_in_mid_gap_eV": 0.01, "growth_for_these_energies": {"favours_the_defect": "most", "chemical_potentials_from_elements_at_0_K_eV": {"Co": 0.0, "Mg": -3.9}, "in_equilibrium_with": ["solid Ba₂CoWO₆ from the Materials Project"]}, "unpaired_electrons": {"+3": 2, "+2": null, "+1": 4, "0": 3, "-1": 2}, "capture_of_a_carrier": {"charge_before": 1, "captures": "electron", "zero_phonon_line_eV": 2.39, "relaxation_energy_eV": 0.9, "mean_phonon_energy_meV": 67, "huang_rhys_factor": 13.4, "classical_barrier_to_nonradiative_capture_eV": 0.62, "emission_peak_if_radiative_eV": 1.5, "emission_width_at_300_K_eV": 0.62}}, "ground_state": {"method": "r²SCAN", "program": "our DFT code", "energy_above_hull_meV_per_atom": 0, "magnetic_order": "none"}, "notes_on_the_results": {"notes": ["Charges from +3 to −1 were calculated, in a supercell of 60 atoms whose images lie 9.9 Å apart. There, at one mean-value k-point, away from Γ, VASP relaxed 26 defect structures with PBEsol, and then, with r²SCAN, the best at each charge that the defect held. A relaxation stops, often at its first step in the second functional, once it is predicted to gain under 4 meV more in the first or 8 meV in the second, and that gain is counted. One that runs out of steps may have up to 50 meV left. The size correction (after Kumagai and Oba) uses a static permittivity of 21.", "Aligned by the mean electrostatic potential, HSE06's valence-band top lies 0.75 eV below r²SCAN's, and its conduction-band bottom 0.36 eV above r²SCAN's, whose gap is 3.21 eV with the supercell's settings. These values leave out spin–orbit coupling, which narrows the ground state's gap by 0.03 eV. Unless it is said below, a deep level stays put while those edges move, so its depth changes by that edge's shift.", "The formation energies and levels are from single points in our DFT code with r²SCAN, at the same k-point, on the structures that VASP relaxed: the perfect cell's and the defect's at charges of +3, +2, +1, 0 and −1. The elements' energies are our DFT code's too, as the chemical potentials are. The structures, the spins, the orbitals that decide which states count and the relaxation that follows a capture are VASP's. So are r²SCAN's own gap and band edges above, and the energy by which the perfect crystal traps a carrier, which therefore compares only roughly with the energies here.", "At a charge of +1, with four unpaired electrons and 77% of the atoms' spin on one Co, it has 6 O at 1.95 to 2.12 Å, where Mg had 6 O at 2.13 Å. At a charge of 0, with three unpaired electrons and 89% of the atoms' spin on one Co, it has 6 O at 2.13 Å, where Mg had 6 O at 2.13 Å. At a charge of +2, with three unpaired electrons and 77% of the atoms' spin on one Co, it has 6 O at 1.77 to 2.11 Å, where Mg had 6 O at 2.13 Å. At a charge of +3, with two unpaired electrons and 59% of the atoms' spin on one Co, it has 6 O at 1.78 to 2.03 Å, where Mg had 6 O at 2.13 Å. At a charge of −1, with two unpaired electrons and 79% of the atoms' spin on one Co, it has 6 O at 2.14 Å, where Mg had 6 O at 2.13 Å.", "At a charge of +1 the defect can capture an electron from the conduction-band bottom, which frees 2.39 eV. The atoms then move, by 1.4 amu^½ Å in mass-weighted distance, and give 0.90 eV to phonons, so the emission peaks at 1.50 eV. Of that relaxation, 0.33 eV is the correction for the cell's size, mostly for the ions' polarisation beyond it. The motion and its forces are only those within the cell. By the forces that set off that motion, the phonons' mean energy is 67 meV, and so the Huang–Rhys factor is 13. That makes the band 0.58 eV wide at half its height in the cold, and 0.62 eV at 300 K. The two states' parabolas cross 0.62 eV up, which is the classical barrier to capture without light. Any error in HSE06's gap passes into these energies. Stiff modes rule the phonons' mean energy, so the Huang–Rhys factor is a lower bound. This isn't the light of a transition within Co's own d or f shells, which wasn't calculated. The electron is taken from its band's edge, though by this method it first traps itself in this crystal, by 0.35 eV, which would lower the zero-phonon line by as much. In our tests in GaN, this method's emission peaks were 0.15 to 0.9 eV too low.", "Where Co has a partly filled d or f shell, its levels are less sure, since r²SCAN misplaces such a shell. The spin isn't settled, since with one unpaired electron the charge of +2 lies only about 0.13 eV higher than with three.", "O₂ is taken as no richer than at 1000 K and 1 bar, and all else is at 0 K. With the Fermi level near enough to the valence-band top, or less than 0.75 eV below the conduction-band bottom, its energy is below zero, so it would form until it had pushed the Fermi level back.", "The charge +2 is stable by only 0.10 eV, which is within this method's error, so it may not be stable at all. No charge more positive than +3 was calculated, though it may reach one, so a level may be missing, and the formation energy too high. Only the nearest neighbours are listed, so longer bonds may be left out. In such a compound of W, HSE06's gap may be too wide as well as too narrow, and the levels' depths err with it. The edges' error also passes into the formation energies of charged states, and of those with a shallow or localised carrier.", "At one or more charges, the potentials at the distant atoms, on which the correction for the supercell's size is aligned, disagree among themselves. So that correction is unusually uncertain there, and the values that it's likeliest to spoil aren't given."]}, "run_times": {"this_property": ["Our DFT code, HSE06 single point (10 atoms, 4×4×4 k-mesh): 11 s on 16 vCPUs (AMD EPYC).", "Our DFT code, r²SCAN single point with band energies (10 atoms, 5×5×5 k-mesh, bands at 4 k-points): 7 s on 4 vCPUs (Intel Xeon Platinum 8488C).", "Our DFT code, r²SCAN DFPT Γ-point phonons, permittivity and Born charges with their ground state (10 atoms, 4×4×4 k-mesh, further k-points of its own for the field's response): 27 s on 4 vCPUs (AMD EPYC).", "pydefect, finite-size charge corrections, 32 runs: 2 to 3 s each on 4 vCPUs (AMD EPYC), summing to 84 s.", "Our DFT code, r²SCAN single point, 6 runs (60 atoms, 1 k-point): from 15 s to 80 s (spin-polarised) on 4 vCPUs (Intel Xeon), summing to 4.5 min.", "Its runs, timed or not, include those on the perfect crystal, and any on an element, but not those behind its hull of competing phases."]}}